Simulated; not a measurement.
{"formula": "La2RuPt3Si4", "space_group": "P-4m2", "property": "orbital make-up of the electronic states", "method": {"name": "r²SCAN, with Löwdin's projections of the states", "program": "our DFT code", "known_error": "In our tests on 61 crystals, our DFT code and VASP agreed within 0.05 eV on a centre and 1 point on a share nine times in ten, but another choice of orbitals often changes a share by 10 to 60% of itself, and typically moves a centre by 0.1 eV, or by 0.3 for an early metal's d and 0.7 for a metal's p."}, "notes": ["Our DFT code projects the states on free atoms' orbitals, made orthogonal by Löwdin's method, and our own script averages over energy, so counts and shares are approximate.", "A shell's centre is the mean energy of the middle 80% of its filled states, over all its element's atoms, and its marks are the means around their 10% and 90% points. Its count includes its share of the bonds, so a formally empty shell has one too.", "Energies are from the Fermi level, and states are counted down to −12 eV, or −17 for La 5d and Si 3p. A shell may have gaps between its marks, so its centre is a mean and needn't be a level. Weight in a distant band can pull a mark far out, and the centre too.", "Densities of states are of both spins, and are converged to about 5%, except beside narrow peaks and in dips. Those at the Fermi level are averaged over about 0.1 eV, so beside a steep edge they take in its tail.", "The rest of the states lies in shells that aren't named, such as most elements' outer s, or in no orbital, as between the atoms. Most metals' empty p shells aren't projected on, so their neighbours' counts and shares take in part of that weight.", "The d shell of La is wide enough to take in part of the neighbours' states, so its weight in the filled states and at the Fermi level can be too high.", "The f shell of La is empty in the free atom, so its count is mixed in from other states, and its weight in the filled states and at the Fermi level depends much on the projection.", "These states are calculated without spin–orbit coupling, which would split Pt 5d."], "values": {"filled_shells": {"La 5d": {"electrons_per_atom": 2.2, "centre_eV": -3.05, "lower_mark_eV": -8.3, "upper_mark_eV": -0.5}, "La 4f": {"electrons_per_atom": 0.2, "centre_eV": -2.32, "lower_mark_eV": -6.0, "upper_mark_eV": -0.4}, "Ru 4d": {"electrons_per_atom": 7.5, "centre_eV": -2.57, "lower_mark_eV": -5.2, "upper_mark_eV": -1.1}, "Pt 5d": {"electrons_per_atom": 8.9, "centre_eV": -4.5, "lower_mark_eV": -6.4, "upper_mark_eV": -2.4}, "Si 3p": {"electrons_per_atom": 2.8, "centre_eV": -3.95, "lower_mark_eV": -7.4, "upper_mark_eV": -0.8}}, "states_at_the_fermi_level_per_eV_per_atom": 0.32, "mean_states_per_eV_per_atom_in_ranges_from_the_fermi_level": {"−1.5 to 0 eV": 0.48, "−0.3 to 0 eV": 0.32, "0 to 0.3 eV": 0.41, "0 to 1.5 eV": 0.41}, "shares_at_the_fermi_level_percent": {"La 5d": 33, "Si 3p": 28, "Ru 4d": 13, "Pt 5d": 12, "La 4f": 4, "the rest": 10}, "states_at_the_fermi_level_per_eV_per_atom_of_its_element": {"La 5d": 0.53, "La 4f": 0.06, "Ru 4d": 0.41, "Pt 5d": 0.13, "Si 3p": 0.23}}, "structure": {"cell": {"a": 4.231, "c": 10.046}, "sites": [["La", "2g", 0, 0.5, 0.256], ["Ru", "1a", 0, 0, 0], ["Pt", "1b", 0.5, 0.5, 0], ["Pt", "2g", 0, 0.5, 0.6227], ["Si", "1c", 0.5, 0.5, 0.5], ["Si", "1d", 0, 0, 0.5], ["Si", "2g", 0, 0.5, 0.874]], "relaxed_in": "r²SCAN", "starting_structure": "a calculated one from the Alexandria database"}, "ground_state": {"method": "r²SCAN", "program": "our DFT code", "energy_above_hull_meV_per_atom": 0, "magnetic_order": "none"}, "notes_on_the_results": {"notes": ["Within 1.5 eV of the Fermi level the density of states, per eV and atom and averaged over about 0.1 eV, is highest (0.66) at −1.05 eV. Within 1.5 eV of the Fermi level it is lowest (0.30) at the upper end of that range."]}, "run_times": {"this_property": ["Our DFT code, r²SCAN single point with density of states (10 atoms, 324 k-points, 1,792-point k-mesh for the density of states): 42 s on 16 vCPUs (AMD EPYC)."]}}